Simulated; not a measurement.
{"formula": "Bi2GeO5", "space_group": "Cmc2_1", "property": "infrared spectrum", "method": {"name": "r²SCAN, from the harmonic vibrations at Γ and the Born charges", "program": "dft", "known_error": "In our tests of r²SCAN on 200 measured infrared and Raman lines of 41 crystals, half of the frequencies were within 1.6% and nine in ten within 7%, soft ones worst, but no intensity was compared with a measurement."}, "notes": ["By symmetry, the optical modes are 11A2, seen in Raman spectra alone; and 12A1 + 10B1 + 12B2, seen in both Raman and infrared spectra.", "The lines are at their harmonic, transverse frequencies. Stability away from Γ wasn't calculated. Only some are described one by one, mostly the strongest. Intensities are areas, averaged over directions and for a mole of the formula as it's written. A relative one has the largest as 100, and is null where symmetry forbids the line. Brackets give the direction of the field that is absorbed. Only the main shares of the kinetic energy are given. A line with no motion named may still stretch bonds.", "r²SCAN can greatly overstate the polar distortion of a salt of Pb or Bi, and the frequencies and the static permittivity may then be well off.", "The values leave out spin–orbit coupling.", "The remaining notes are on the crystal's structure and ground state.", "With spin–orbit coupling a gap in r²SCAN is usually too narrow, so it needn't be nearer the real one than the gap without."], "caution": "Some of these results are doubtful; see the notes after them.", "structure": {"cell": {"a": 15.722, "b": 5.52, "c": 5.402}, "sites": [["Bi", "8b", 0.1684, 0.2194, 0], ["Ge", "4a", 0, 0.3138, 0.4577], ["O", "4a", 0, 0.4164, 0.7717], ["O", "8b", 0.0959, 0.1682, 0.4064], ["O", "8b", 0.2481, 0.0147, 0.7235]], "relaxed_in": "r²SCAN", "starting_structure": "a calculated one from the Materials Project"}, "values": {"infrared_active_lines": 34, "strongest_line_cm-1": 263, "its_intensity_km_per_mol": 1216, "total_intensity_km_per_mol": 7448, "highest_polar_longitudinal_frequency_cm-1": 861, "lines": [{"frequency_cm-1": 57, "symmetry": "A2", "relative_intensity": null, "raman_active": true, "kinetic_energy": "Bi 95%"}, {"frequency_cm-1": 263, "symmetry": "B2 (∥ b)", "relative_intensity": 100, "raman_active": true, "kinetic_energy": "O 80%, Ge 15%"}, {"frequency_cm-1": 305, "symmetry": "A1 (∥ c)", "relative_intensity": 82, "raman_active": true, "kinetic_energy": "O 81%"}, {"frequency_cm-1": 328, "symmetry": "B1 (∥ a)", "relative_intensity": 36, "raman_active": true, "kinetic_energy": "O 71%, Ge 29%"}, {"frequency_cm-1": 425, "symmetry": "B2 (∥ b)", "relative_intensity": 28, "raman_active": true, "kinetic_energy": "O 97%"}, {"frequency_cm-1": 520, "symmetry": "B1 (∥ a)", "relative_intensity": 49, "raman_active": true, "kinetic_energy": "O 96%"}, {"frequency_cm-1": 718, "symmetry": "B2 (∥ b)", "relative_intensity": 47, "raman_active": true, "kinetic_energy": "O 90%", "motion": "stretches Ge–O"}, {"frequency_cm-1": 761, "symmetry": "A1 (∥ c)", "relative_intensity": 37, "raman_active": true, "kinetic_energy": "O 92%", "motion": "stretches Ge–O"}, {"frequency_cm-1": 780, "symmetry": "B1 (∥ a)", "relative_intensity": 63, "raman_active": true, "kinetic_energy": "O 79%, Ge 20%", "motion": "stretches Ge–O"}, {"frequency_cm-1": 855, "symmetry": "B2 (∥ b)", "relative_intensity": 5, "raman_active": true, "kinetic_energy": "O 98%", "motion": "stretches Ge–O"}], "all_absorbing_lines_cm-1": [59, 72, 72, 97, 100, 116, 133, 138, 157, 162, 163, 211, 218, 238, 257, 262, 263, 284, 305, 328, 351, 365, 373, 384, 425, 442, 446, 520, 551, 718, 761, 780, 782, 855], "their_relative_intensities": [17, 17, 0, 1, 20, 4, 7, 2, 19, 0, 0, 15, 0, 20, 0, 2, 100, 3, 82, 36, 0, 19, 3, 0, 28, 13, 4, 49, 1, 47, 37, 63, 1, 5]}, "ground_state": {"method": "r²SCAN", "program": "dft", "energy_above_hull_meV_per_atom": 8, "magnetic_order": "none"}, "notes_on_the_results": {"notes": ["The second strongest line, at 305 cm⁻¹, is 82% as strong as the strongest, so a small error could make them change places.", "The Born charges, as means over directions and each element's atoms, are 4.38 for Bi, 3.79 for Ge and −2.51 for O.", "The remaining notes are on the crystal's structure and ground state.", "Learned potentials relaxed some other structures of this formula and put them higher, and DFT didn't calculate them, so one may still be lower.", "Without spin–orbit coupling, a wide gap in r²SCAN of an oxide of Bi is typically within about 10% of the measured edge of absorption."]}, "run_times": {"this_property": ["r²SCAN DFPT Γ-point phonons, permittivity and Born charges with their ground state (16 atoms, 36 k-points, 240-point k-mesh for the field's response in a reduced basis): 4.2 min on 16 vCPUs (AMD EPYC)."]}}